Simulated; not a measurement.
{"series": "SiCl4* → SiCl3* + Cl* on IrSi(011)", "what_changes": "the layer that covers the face", "about": "These values are gathered from the members' own records, and the series may have further members that aren't given here. A pair of members is compared in the methods that have both. The methods disagree on it if two put it in opposite orders, each by more than any stated margin, and it's otherwise too close to tell if one is within that margin. Signs are counted likewise. A percentage is null where the mean size is within the margin. Agreement between methods doesn't show that they're right.", "quantities": [{"quantity": "the top above the free molecule, in eV", "methods_and_checks": ["Plane-wave PAW DFT. rev-vdW-DF2 made the structures and vibrations, from starts that learned potentials proposed, and r²SCAN+rVV10, optB88-vdW and RPBE are single points on those structures. optB88-vdW is close kin to rev-vdW-DF2, so their agreement shows little. RPBE has no dispersion, so it binds large fragments too weakly, to the slab and to each other. A star marks what is adsorbed. Energies are electronic, with no zero-point energy unless they say so. PET-MAD ran with D3 dispersion. A covered cell keeps its whole layer, and no barrier to getting through that is counted. Against 15 barriers of small molecules on Ru, Rh, Ir and NiAl, derived from measurements (three are those of functionals that match molecular beams, one of them RPBE), the mean absolute error was 0.41 eV (46% of the mean size) in rev-vdW-DF2, 0.50 (55%) in r²SCAN+rVV10, 0.35 (39%) in optB88-vdW and 0.16 (18%) in RPBE. On average rev-vdW-DF2 put the 7 from the gas 0.56 eV (77%) too low, the 5 splittings on the surface 0.29 eV (31%) too low and the 3 recombinations 0.28 eV (22%) too high. In rev-vdW-DF2, 29 differences between them of over 0.2 eV (0.87 on average) were 58% off, and 86% had the right sign. So rev-vdW-DF2 missed our pass mark (0.2 eV and 25%, with differences under 50% off and 85% right in sign). RPBE met it. Trends between faces are barely tested. No measured case had a halogen, a precursor or a large ligand, or was on Mo or a silicide. That check is of clean faces. Among spectators only two values were checked, water's binding among O on Ru and CO's barrier to burning among O on Rh (with 0.44 of a layer, against the measured 0.5), and the mean absolute error was 0.18 eV (20% of the mean size) in rev-vdW-DF2, 0.33 (37%) in r²SCAN+rVV10, 0.18 (21%) in optB88-vdW and 0.27 (30%) in RPBE. These are too few for a pass."], "members": [{"member": "none", "rev-vdW-DF2": 0.35, "r²SCAN+rVV10": 0.29, "optB88-vdW": 0.33, "RPBE": 1.38}, {"member": "CH2CHCH2*, 4 in the cell, or 2.5 a nm²", "note": "Its own record lists doubts.", "rev-vdW-DF2": 0.91, "r²SCAN+rVV10": 1.18, "optB88-vdW": 0.55, "RPBE": 2.09}, {"member": "PF3*, 6 in the cell, or 3.8 a nm²", "rev-vdW-DF2": 1.07, "r²SCAN+rVV10": 1.02, "optB88-vdW": 0.87, "RPBE": 2.73}, {"member": "F*, 8 in the cell, or 5.1 a nm²", "note": "Its own record lists doubts. ", "rev-vdW-DF2": 1.53, "r²SCAN+rVV10": 1.64, "optB88-vdW": 1.32, "RPBE": 3.02}, {"member": "Cl*, 12 in the cell, or 7.6 a nm²", "note": "Its own record lists doubts. ", "rev-vdW-DF2": 2.21, "r²SCAN+rVV10": 2.53, "optB88-vdW": 2.11, "RPBE": 4.13}, {"member": "Si*, 12 in the cell, or 7.6 a nm²", "note": "The saddle's mode hardly changes the reacting Si–Cl distance, so it's mainly another motion, such as a turn, a slide or an approach to the slab. Its own record lists doubts.", "rev-vdW-DF2": -0.04, "r²SCAN+rVV10": -0.01, "optB88-vdW": -0.08, "RPBE": 0.98}, {"member": "P*, 16 in the cell, or 10.2 a nm²", "note": "Its own record lists doubts.", "rev-vdW-DF2": 0.31, "r²SCAN+rVV10": 0.36, "optB88-vdW": 0.22, "RPBE": 1.37}, {"member": "Ir*, 30 in the cell, or 19.1 a nm²", "note": "Its own record lists doubts.", "rev-vdW-DF2": -0.41, "r²SCAN+rVV10": -0.58, "optB88-vdW": -0.41, "RPBE": 0.83}], "agreement": {"margin": 0.05, "all methods but RPBE": {"on_each_member's_sign": {"agree": 7, "disagree": 0, "too_close_to_tell": 1}, "on_each_pair's_order": {"agree": 26, "disagree": 2}}, "all methods": {"on_each_member's_sign": {"agree": 6, "disagree": 2}, "on_each_pair's_order": {"agree": 26, "disagree": 2}}, "r²SCAN+rVV10 against rev-vdW-DF2": {"on_each_member's_sign": {"agree": 7, "disagree": 0, "too_close_to_tell": 1}, "on_each_pair's_order": {"agree": 26, "disagree": 1, "too_close_to_tell": 1}, "mean_difference": 0.0625, "mean_absolute_difference_as_percent_of_the_mean_size": 15.5, "mean_absolute_difference_in_changes_between_members_as_percent_of_their_mean_size": 19.2}, "optB88-vdW against rev-vdW-DF2": {"on_each_member's_sign": {"agree": 7, "disagree": 0, "too_close_to_tell": 1}, "on_each_pair's_order": {"agree": 27, "disagree": 0, "too_close_to_tell": 1}, "mean_difference": -0.128, "mean_absolute_difference_as_percent_of_the_mean_size": 14.9, "mean_absolute_difference_in_changes_between_members_as_percent_of_their_mean_size": 13.6}, "RPBE against rev-vdW-DF2": {"on_each_member's_sign": {"agree": 6, "disagree": 1, "too_close_to_tell": 1}, "on_each_pair's_order": {"agree": 27, "disagree": 0, "too_close_to_tell": 1}, "mean_difference": 1.32, "mean_absolute_difference_as_percent_of_the_mean_size": 155.2, "mean_absolute_difference_in_changes_between_members_as_percent_of_their_mean_size": 37.2}}}]}